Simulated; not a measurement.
{"formula": "SrMgCdBr6", "space_group": "P-31c", "property": "Bader charges", "method": {"name": "r²SCAN+rVV10, with Bader's analysis of the density", "program": "our DFT code", "known_error": "In our tests on over 100 crystals, our DFT code's and VASP's mean charges of an element differed by 0.01 e in the median, and by about 0.3 e at most, in perchlorates, where our DFT code's match a calculation with all the electrons."}, "notes": ["A Bader charge is not an oxidation state: in a salt it's usually smaller, and in an alloy it also counts how the atoms share the space.", "Our own script averages the atoms' charges, and gives any maximum of the density on a bond between two like atoms of a non-metal or metalloid to those atoms.", "The remaining notes are on the crystal's structure and ground state.", "The gap of a halide in r²SCAN+rVV10 is typically 25 to 35% too narrow, by our tests."], "values": {"mean_charges_e": {"Sr": 1.61, "Mg": 1.72, "Cd": 1.11, "Br": -0.74}, "mean_basin_volumes_Å3": {"Sr": 19.9, "Mg": 5.9, "Cd": 16.8, "Br": 38.5}}, "structure": {"cell": {"a": 6.965, "c": 13.101}, "sites": [["Sr", "2b", 0, 0, 0], ["Mg", "2c", "1/3", "2/3", 0.25], ["Cd", "2d", "2/3", "1/3", 0.25], ["Br", "12i", 0.0105, 0.3652, 0.1319]], "relaxed_in": "r²SCAN+rVV10", "starting_structure": "a calculated one from the Alexandria database"}, "ground_state": {"method": "r²SCAN+rVV10", "program": "our DFT code", "energy_above_hull_meV_per_atom": 38, "magnetic_order": "none"}, "run_times": {"this_property": ["Our DFT code, r²SCAN+rVV10 single point with Bader charges (18 atoms, 75 k-points): 65 s on 4 vCPUs (Intel Xeon)."]}}